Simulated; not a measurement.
{"formula": "MnFe2SnN", "space_group": "P4/mmm", "property": "electric field gradients and quadrupole couplings", "method": {"name": "r²SCAN", "program": "dft", "known_error": "In our tests on 74 crystals, none a known magnet or with a U, 83 quadrupole couplings lay typically 10% from the measured ones, but small ones can be far off, and in four salts with nearly degenerate d orbitals Fe's Mössbauer splittings were mostly 1.6 to 3 times too large."}, "notes": ["The gradients are for atoms at rest. Vzz is the tensor's principal value of largest size. A coupling is the size of eQVzz/h, for the isotope's tabulated quadrupole moment Q (Stone, IAEA, INDC(NDS)-0833, 2021).", "Spin–orbit coupling is left out, which can move the gradients at and beside Sn. In our tests it moved some heavy elements' by next to nothing, and Bi's in Bi₂Se₃ by over half.", "The gradients are those of the magnetic state, whose order, uneven filling of the orbitals or slight distortion can give a site a gradient or an asymmetry that the structure's symmetry forbids. Where it makes a site's atoms differ, the largest is given. An NQR line leaves out the hyperfine field of that order, which would split it.", "The remaining notes are on the crystal's structure and ground state.", "r²SCAN can give a metal moments that are too large, or that the real one lacks, and can choose the wrong order.", "r²SCAN puts the magnetic metals Cr, Fe and Co too low in energy beside many of their compounds, so this crystal's energy above the hull may be too high."], "caution": "Some of these results are doubtful; see the notes after them.", "values": {"sites": {"Mn": {"Vzz_1e21_V_per_m2": -2.86, "asymmetry": 0.0, "Vzz_axis": "along c (towards a neighbouring N)", "isotope": "55Mn", "quadrupole_coupling_size_MHz": 22.8, "highest_NQR_line_MHz": 6.85}, "Fe": {"Vzz_1e21_V_per_m2": 3.74, "asymmetry": 0.53}, "Sn": {"Vzz_1e21_V_per_m2": 5.68, "asymmetry": 0.0}, "N": {"Vzz_1e21_V_per_m2": 0.37, "asymmetry": 0.0, "isotope": "14N", "quadrupole_coupling_size_MHz": 0.184, "highest_NQR_line_MHz": 0.138}}}, "structure": {"cell": {"a": 3.923, "c": 4.122}, "sites": [["Mn", "1a", 0, 0, 0], ["Fe", "2e", 0, 0.5, 0.5], ["Sn", "1c", 0.5, 0.5, 0], ["N", "1b", 0, 0, 0.5]], "relaxed_in": "r²SCAN", "starting_structure": "a calculated one from the Alexandria database"}, "ground_state": {"method": "r²SCAN", "program": "dft", "energy_above_hull_meV_per_atom": 165, "magnetic_order": "ferrimagnetic"}, "notes_on_the_results": {"notes": ["By Löwdin's projections, Mn's d orbitals hold 5.71 electrons, and dxy + dx²−y² − (dxz + dyz)/2 − dz² is +0.22, with z along the axis of Vzz. These counts move charge from anions to cations, so they compare only between sites with like neighbours, and to about 0.03 electron. A positive imbalance makes Vzz more positive, but uneven p orbitals, which aren't counted, often outweigh it.", "At Fe, Sn and N, a coarser mesh of k-points may change the gradient by up to a quarter, or by 0.04 × 10²¹ V/m² where it is small."]}, "run_times": {"this_property": ["r²SCAN single point with electric field gradients, 2 runs (5 atoms, spin-polarised): 76 s (2,816 k-points) and 3.4 min (6,300 k-points) on 16 vCPUs (AMD EPYC).", "r²SCAN single point with electric field gradients, with its SCF unconverged, 2 runs (5 atoms, 2,816 k-points, spin-polarised): 4.0 to 11 min each on 4 vCPUs (AMD EPYC).", "r²SCAN single point (5 atoms, 1,296 k-points, spin-polarised): 3.8 min on 4 vCPUs (AMD EPYC).", "Together these used 2.5 vCPU-hours."]}}